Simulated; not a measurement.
{"formula": "Rb2CrF8", "space_group": "C2/m", "property": "refractive index and optical absorption", "method": {"name": "r²SCAN by independent particles, moved to HSE06's gap, without excitons, local fields, phonons or spin–orbit coupling", "program": "dft", "known_error": "We have no test on magnets, and in our tests on 54 other crystals with direct gaps over 1.2 eV, it missed the refractive index measured below the gap by 3% on average."}, "notes": ["The onsets share the error of HSE06's gap. In our tests on 44 magnetic insulators of 3d metals, HSE06 missed the measured gap, mostly an edge of absorption, by 0.7 eV on average, and was usually too wide.", "Coordinates of k are in the reciprocal axes of the conventional cell.", "The remaining notes are on the crystal's structure and ground state.", "r²SCAN can choose the wrong magnetic order, or give one to a crystal that really has none."], "caution": "Some of these results are doubtful; see the notes after them.", "values": {"refractive_index_at_long_wavelengths": 1.55, "electronic_permittivity": 2.41, "refractive_index_at_589_nm": 1.6, "refractive_index_at_589_nm_by_polarisation": {"along b": 1.54, "at 13° from a": 1.6, "at 37° from c": 1.68}, "birefringence_at_long_wavelengths": 0.124, "birefringence_at_589_nm": 0.148, "abbe_number": null, "onset_of_direct_absorption_at_1_per_μm_eV": 2.37, "onset_above_band_gap_eV": 0.13, "onset_of_direct_absorption_at_10_per_μm_eV": 4.44, "direct_absorption_at_589_nm_per_μm": 0, "efficiency_of_an_ideal_solar_cell_0.5_μm_thick_by_direct_absorption_percent": 6.5}, "structure": {"cell": {"a": 11.343, "b": 8.112, "c": 5.066, "beta": 114.14}, "sites": [["Rb", "4i", 0.3254, 0, 0.7], ["Cr", "2a", 0, 0, 0], ["F", "4i", 0.089, 0, 0.7914], ["F", "4i", 0.4315, 0, 0.3018], ["F", "8j", 0.1049, 0.1549, 0.226]], "relaxed_in": "r²SCAN", "starting_structure": "a calculated one from the Alexandria database"}, "ground_state": {"method": "r²SCAN", "program": "dft", "energy_above_hull_meV_per_atom": 41, "magnetic_order": "ferrimagnetic", "kind_of_order_is_decided_in_this_method": false}, "notes_on_the_results": {"notes": ["Every transition is moved up by 1.57 eV, which makes the least direct gap 2.24 eV, as in HSE06. That is also its band gap.", "The transition across r²SCAN's least direct gap, at the zone-boundary point k = (0.5, 0.5, −0.5), is forbidden or nearly so: its Kane energy 2|p|²/m is under 0.01 eV. The first transition at that point whose mean Kane energy is 1 eV or more lies 2.91 eV higher.", "Some polarisation reaches 1 per μm at 2.28 eV, and each has done so by 2.41 eV. But they don't all reach it at once until 4.42 eV.", "Up to 9 eV, the mean ε₂, smoothed by 0.1 eV, has 7 peaks, of which the lowest in energy and the most prominent are 0.11 at 2.4 eV, 4.0 at 5.1 eV, 1.5 at 6.5 eV and 1.9 at 8.2 eV.", "The mean index rises by 0.0270 from 656 to 486 nm, for an Abbe number of 22.4, which doesn't count, since the crystal absorbs at or near those wavelengths.", "The mean indices, the absorption, its onsets and the efficiency are from n and k averaged over the three principal polarisations, whose permittivities are the eigenvalues of the complex tensor. The electronic permittivity is the mean of those eigenvalues in the static limit, and so needn't be the mean index squared.", "Sunlight (AM1.5G) offers 9.9 mA/cm² above the band gap of 2.24 eV, of which a film 500 nm thick on a mirror, with no reflection at its front, absorbs 3.7. With only the radiative loss of a perfect absorber with that gap, a film's efficiency would be 6.5%. That is as uncertain as the absorption near the edge.", "The shift exceeds the gap that it corrects, so the strength of the absorption near the edge is uncertain. Where that absorption is strong, the index is uncertain too, even at long wavelengths. In a magnet one shift for all transitions is crude, and those within an ion's own shell, which colour many such crystals, are missing.", "The remaining notes are on the crystal's structure and ground state.", "The magnetic order is undecided, since the lowest states are too close to rank with confidence.", "Without a U, the gap in r²SCAN of a compound with moments on an open d shell can be several times too narrow."]}, "run_times": {"this_property": ["HSE06 single point with band energies (11 atoms, 36 k-points, bands at 9 k-points, spin-polarised): 80 s on 16 vCPUs (Intel Xeon).", "PBEsol+U single point (11 atoms, 12 k-points, spin-polarised): 12 s on 4 vCPUs (Intel Xeon).", "PBEsol+U single point (11 atoms, 12 k-points, spin-polarised): 9 s on 16 vCPUs (Intel Xeon).", "PBEsol+U search for the lowest filling of the orbitals (11 atoms, 12 k-points, spin-polarised, light settings): 45 s on 4 vCPUs (Intel Xeon).", "HSE06 single point with band energies (11 atoms, 36 k-points, bands at 9 k-points, spin-polarised): 4.6 min on 16 vCPUs (Intel Xeon).", "r²SCAN single point with independent-particle optics, 2 runs (11 atoms, 192 k-points, spin-polarised): 1.7 min (1 k-point for the optics, 21 empty bands) and 28 min (47 empty bands, k·p interpolation between the k-points) on 4 vCPUs (Intel Xeon).", "Together these used 3.7 vCPU-hours."]}}